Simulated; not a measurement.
{"formula": "C12H22Si2", "space_group": "P2_1/c", "property": "effective masses", "method": {"name": "r²SCAN+rVV10 without spin–orbit coupling or phonons, as the bare bands' conductivity masses, averaged over each edge's carriers at 300 K", "program": "The DFT code and BoltzTraP2 26.3.1"}, "notes": ["A carrier's mass is the harmonic mean over directions.", "The distance to the next band is the least at one k-point, among the states within 0.1 eV of the edge.", "A density-of-states mass gives the effective density of states at 300 K, and can lie under the conductivity mass where a band isn't parabolic.", "Coordinates of k are in the reciprocal axes of the conventional cell.", "The remaining notes are on the crystal's structure and ground state.", "In a crystal of molecules, the gap in r²SCAN+rVV10 was typically 35 to 45% narrower than by G₀W₀ in our tests."], "structure": {"cell": {"a": 6.4, "b": 10.296, "c": 11.477, "beta": 117.49}, "sites": [["Si", "4e", 0.1043, 0.2214, 0.2288], ["C", "4e", 0.0412, 0.096, 0.0978], ["C", "4e", 0.1647, 0.7519, 0.2511], ["C", "4e", 0.1847, 0.546, 0.4804], ["C", "4e", 0.1961, 0.1231, 0.6811], ["C", "4e", 0.2245, 0.0477, 0.0757], ["C", "4e", 0.3469, 0.1605, 0.3873], ["H", "4e", 0.0608, 0.0884, 0.586], ["H", "4e", 0.1279, 0.6736, 0.6764], ["H", "4e", 0.2223, 0.6647, 0.2197], ["H", "4e", 0.2216, 0.049, 0.7547], ["H", "4e", 0.3104, 0.7133, 0.8424], ["H", "4e", 0.3329, 0.5816, 0.4678], ["H", "4e", 0.3035, 0.0659, 0.4137], ["H", "4e", 0.3611, 0.133, 0.6754], ["H", "4e", 0.4029, 0.083, 0.1352], ["H", "4e", 0.3725, 0.2288, 0.4657], ["H", "4e", 0.5141, 0.1513, 0.3837]], "relaxed_in": "r²SCAN+rVV10", "starting_structure": "a measured one from the Crystallography Open Database"}, "values": {"electron_mass_mₑ": 9.8, "electron_masses_by_direction_mₑ": {"at 7° from the normal to the ab plane": 6.9, "along b": 8.3, "at 7° from a": 24}, "electron_density_of_states_mass_mₑ": 7.8, "effective_density_of_conduction_states_at_300_K_per_cm3": 5.5e+20, "conduction_bottom_at": "zone-boundary point k = (0.5, 0, 0)", "distance_to_the_next_conduction_band_eV": 0.0, "hole_mass_mₑ": 5.1, "hole_masses_by_direction_mₑ": {"along b": 3.6, "at 6° from the normal to the ab plane": 4.4, "at 6° from a": 12}, "hole_density_of_states_mass_mₑ": 4.3, "effective_density_of_valence_states_at_300_K_per_cm3": 2.2e+20, "valence_top_at": "Γ", "distance_to_the_next_valence_band_eV": 0.03}, "ground_state": {"method": "r²SCAN+rVV10", "program": "dft", "energy_above_hull_meV_per_atom": 77, "magnetic_order": "none"}, "notes_on_the_results": {"notes": ["The remaining notes are on the crystal's structure and ground state.", "Its volume ends 6% smaller than in the measured structure from which it began. The calculation leaves out thermal and zero-point expansion."], "on_the_method": {"known_error": "We have no test on crystals of molecules or on bands as narrow as its electrons' and holes', whose masses depend strongly on the functional, and whose real carriers often hop as small polarons."}}, "run_times": {"this_property": ["r²SCAN+rVV10 single point with band energies, 5 runs (72 atoms, 16 k-points): from 22 s (bands at 32 k-points) to 87 s (bands at 320 k-points) on 16 vCPUs (Intel Xeon), summing to 4.3 min.", "BoltzTraP2, band interpolation and Boltzmann transport (72 atoms, 8 bands, 422 irreducible k-points): 3 s on 4 vCPUs (AMD EPYC).", "Together these used 69 vCPU-minutes."]}}